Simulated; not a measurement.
{"formula": "Ba2UOsO8", "space_group": "P-1", "property": "Mössbauer parameters", "of": {"nucleus": "189Os"}, "method": {"name": "r²SCAN", "program": "dft", "known_error": "These runs use's own PAW data, which differ from the ground state's."}, "notes": ["The parameters are for atoms at rest. Velocities are for the γ ray of 36.2 keV. The coupling is eQVzz, for the ground level's tabulated quadrupole moment Q of +860 mb (Stone, IAEA, INDC(NDS)-0833, 2021).", "The isomer shift is against a source of ¹⁸⁹Ir, from the density at the nucleus by a straight line that is fitted to the measured shifts of 5 sites. So few sites, none of them in an alloy, make the known error itself unsure, and three of them are complex ions, which we calculated in salts of our own choice. We haven't compared this nucleus's calculated couplings with measured ones.", "Spin–orbit coupling is left out, which can move the gradients at and beside U and Os. In our tests it moved some heavy elements' by next to nothing, and Bi's in Bi₂Se₃ by over half.", "The remaining notes are on the crystal's structure and ground state.", "Where empty 5f levels set the gap, that in r²SCAN can be far narrower than a hybrid functional's, and we haven't tested it against measurement."], "structure": {"cell": {"a": 6.041, "b": 6.304, "c": 6.485, "alpha": 76.56, "beta": 66.71, "gamma": 77.4}, "sites": [["Ba", "2i", 0.3852, 0.3181, 0.3261], ["U", "1a", 0, 0, 0], ["Os", "1c", 0, 0.5, 0], ["O", "2i", 0.1899, 0.2092, 0.0775], ["O", "2i", 0.2088, 0.6658, 0.0682], ["O", "2i", 0.2041, 0.5197, 0.7114], ["O", "2i", 0.2379, 0.0178, 0.6977]], "relaxed_in": "r²SCAN", "starting_structure": "a calculated one from the Alexandria database"}, "values": {"sites": {"Os": {"isomer_shift_mm_per_s": -0.96, "quadrupole_coupling_mm_per_s": 6.88, "Vzz_1e21_V_per_m2": 9.66, "asymmetry": 0.73, "Vzz_axis": "at 83° to its shortest bond (to O)"}}}, "ground_state": {"method": "r²SCAN", "program": "dft", "energy_above_hull_meV_per_atom": 67, "magnetic_order": "none"}, "notes_on_the_results": {"notes": ["By Löwdin's projections in the DFT code, Os's d orbitals hold 5.68 electrons, and dxy + dx²−y² − (dxz + dyz)/2 − dz² is −0.38, with z along the axis of Vzz. These counts move charge from anions to cations, so they compare only between sites with like neighbours, and to about 0.03 electron. A positive imbalance makes Vzz more positive, but uneven p orbitals, which aren't counted, often outweigh it."]}, "run_times": {"this_property": ["r²SCAN single point with electric field gradients (12 atoms, 180 k-points): 35 s on 4 vCPUs (Intel Xeon).", "r²SCAN single point (12 atoms, 180 k-points): 23 s on 16 vCPUs (Intel Xeon).", "Together these used 8.5 vCPU-minutes."]}}